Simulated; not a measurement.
{"formula": "La2CuO4", "space_group": "Cmce", "property": "surface energy and band edges", "of": {"face": "(1 1 0)", "termination": "half a plane of Cu, with La at 0.69 Å beneath it as cut"}, "method": {"name": "r²SCAN on a slab", "program": "dft", "known_error": "Magnets with a gap are untested, and on ten faces of other crystals ionisation energies were on average 0.8 eV too low in r²SCAN and 0.4 eV off in HSE06, and up to 1.7 and 1.1 too low."}, "notes": ["Those differ slightly, which adds to the error of any difference between the runs, and can by itself fail a check.", "The slab was started in the crystal's magnetic order, and no other was tried at the face.", "The band edges are the crystal's own, and leave out the face's states in the gap.", "The moments are sizes, for each element's outermost atoms, however deep those lie. Each is within a sphere whose radius is about 0.4 of its atom's shortest bond, so a change in that bond at the face changes the value by that alone.", "The cut leaves half of one plane on each side, and a face that ends in a whole plane can have very different values.", "The cut breaks 20.7 La–O (2.58 to 2.74 Å) and 7.8 Cu–O (1.91 to 2.46 Å) bonds per nm², for the two new faces together.", "The slab's atoms weren't shaken in DFT, so any distortion that orders the orbitals at the face may have been missed. In our tests with a U on six faces whose ions have a choice of orbitals, shaking lowered two surface energies, by 12 and 23%.", "The slab is bare and stoichiometric. A learned potential (PET-OMat) chose its cut and starting positions, from which r²SCAN relaxed it, with its middle held. A reconstruction may have been missed.", "The remaining notes are on the crystal's structure and ground state.", "A real form can lie above another if it is made at high pressure or temperature. DFT can also misrank two forms, as r²SCAN puts rutile above anatase, and hcp Co above bcc.", "r²SCAN can choose the wrong magnetic order, or give one to a crystal that really has none."], "caution": "Some of these results are doubtful; see the notes after them.", "structure": {"cell": {"a": 5.324, "b": 13.143, "c": 5.454}, "sites": [["La", "8f", 0, 0.1389, 0.4888], ["Cu", "4a", 0, 0, 0], ["O", "8e", 0.25, 0.4901, 0.25], ["O", "8f", 0, 0.1856, 0.0517]], "relaxed_in": "r²SCAN", "starting_structure": "a measured one from the Crystallography Open Database", "slab": {"atoms": 140, "thickness_A": 24.7, "surface_cell": {"a": 7.09, "b": 10.91, "gamma": 90.0}}}, "values": {"surface_energy_J_per_m2": 1.04, "ionisation_energy_eV": 3.35, "electron_affinity_eV": 2.47, "gap_at_face_eV": 0.34, "empty_surface_states_below_conduction_bottom_eV": 0.54, "tensile_surface_stress_averaged_over_directions_N_per_m": 0.7, "outer_atoms_move_out_from_slab_middle_A": {"Cu": -0.47}, "moment_within_spheres_of_topmost_atoms_μB": {"Cu": 0.12}, "their_moment_within_spheres_in_the_crystal_μB": {"Cu": 0.5}}, "ground_state": {"method": "r²SCAN", "program": "dft", "energy_above_hull_meV_per_atom": 25, "magnetic_order": "antiferromagnetic"}, "notes_on_the_results": {"notes": ["Relaxing forms new Cu–O bonds of 1.83 Å in place of severed ones.", "It moves Cu atoms by up to 1.0 Å, so the values are of a face that has rearranged, and may no longer end as it was cut.", "A calculation of the band edges in HSE06 failed.", "Another cut of this face gives 1.1 J/m², as the mean of its two sides.", "The remaining notes are on the crystal's structure and ground state.", "The crystal lies 25 meV per atom above another structure of this formula, one from the Materials Project in space group I4/mmm.", "Without a U, the gap in r²SCAN of a compound with moments on an open d shell can be several times too narrow."]}, "run_times": {"this_property": ["The learned potential PET-OMat, first guess at the structure, which DFT may not use (14 atoms): 13 s on 4 vCPUs (AMD EPYC).", "The learned potential PET-OMat, screening and relaxations of candidate slabs, 4 runs: from 2.0 min (at most 96 atoms, 1 face) to 3.6 min (at most 96 atoms, 13 faces) on 16 vCPUs, summing to 11 min.", "r²SCAN single point, 14 runs (spin-polarised): from 18 s (14 atoms, 168 k-points) to 4.1 min (70 atoms, 24 k-points, cell with vacuum) on 16 vCPUs (AMD EPYC), summing to 24 min.", "r²SCAN relaxation in a fixed cell, 8 runs (spin-polarised, cell with vacuum): from 2.2 min (42 atoms, 20 k-points, 6 steps) to 6.2 min (140 atoms, 12 k-points, 5 steps) on 16 vCPUs (AMD EPYC), summing to 34 min.", "r²SCAN single point with band energies, 4 runs (spin-polarised): from 12 s (14 atoms, 162 k-points, bands at 1 k-point) to 8.5 min (84 atoms, 18 k-points, bands at 22 k-points, cell with vacuum) on 16 vCPUs, summing to 19 min.", "r²SCAN single point with band energies (14 atoms, 36 k-points, bands at 1 k-point, spin-polarised): 11 s on 4 vCPUs (AMD EPYC).", "HSE06 single point with band energies (14 atoms, 36 k-points, bands at 5 k-points, spin-polarised): 46 s on 16 vCPUs (AMD EPYC).", "HSE06 single point (42 atoms, 9 k-points, spin-polarised, cell with vacuum): 68 min on 16 vCPUs (AMD EPYC).", "HSE06 single point (56 atoms, 8 k-points, spin-polarised, cell with vacuum): 2.0 h on 32 vCPUs (AMD EPYC).", "r²SCAN single point, 2 runs (84 atoms, spin-polarised, cell with vacuum): 5.2 min (6 k-points) and 9.1 min (12 k-points) on 16 vCPUs (AMD EPYC).", "r²SCAN single point (140 atoms, 12 k-points, spin-polarised, cell with vacuum): 15 min on 32 vCPUs (AMD EPYC).", "r²SCAN single point with band energies (140 atoms, 12 k-points, bands at 17 k-points, spin-polarised, cell with vacuum): 24 min on 32 vCPUs (AMD EPYC).", "HSE06 single point, unfinished (84 atoms, 6 k-points, spin-polarised, cell with vacuum): 5.0 h on 32 vCPUs (AMD EPYC).", "HSE06 single point, unfinished (56 atoms, 8 k-points, spin-polarised, cell with vacuum): 5.0 h on 16 vCPUs (AMD EPYC).", "Together these used 369 vCPU-hours.", "These runs were for 4 cuts of its faces together."]}}